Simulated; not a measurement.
{"formula": "Ca5Zn3", "space_group": "I4/mcm", "property": "dilute substitutional solute", "of": {"solute": "Al"}, "method": {"name": "r²SCAN supercell, relaxed in a fixed cell and corrected for its strain", "program": "dft", "known_error": "In pure non-magnetic metals, plain r²SCAN missed 22 measured heats of solution by 0.13 eV on average and up to 0.5, 32 changes of volume by 0.6 Å³ and up to 3.8, with transition metals' the worst, and 18 bindings with a vacancy by 0.07 eV and up to 0.2, and all three heats at saturation were 0.3 to 0.7 eV too high; no compound was checked; no magnet was checked in this functional."}, "notes": ["One atom of Al took the place of one of Zn or Ca in a ferromagnetic supercell of 48 atoms that repeats every 9.5 Å, and the atoms were relaxed in the fixed cell. Each of four unlike sites was calculated.", "An element's sites are numbered in the order in which the structure lists them."], "caution": "The crystal's structure or ground state is in some doubt; see the notes after the results.", "structure": {"cell": {"a": 7.784, "c": 15.521}, "sites": [["Ca", "4c", 0, 0, 0], ["Ca", "16l", 0.1735, 0.6735, 0.1471], ["Zn", "4a", 0, 0, 0.25], ["Zn", "8h", 0.3868, 0.8868, 0]], "relaxed_in": "r²SCAN", "starting_structure": "a calculated one from the Materials Project"}, "values": {"heat_of_solution_from_its_element_eV": null, "heat_of_solution_at_saturation_eV": null, "change_of_volume_Å3_per_solute_atom": null}, "ground_state": {"method": "r²SCAN", "program": "dft", "energy_above_hull_meV_per_atom": 0, "magnetic_order": "ferromagnetic"}, "notes_on_the_results": {"notes": ["With the Al on Ca1, a check fails. It changes the moments of atoms over 5.5 Å away by up to 0.3 μB, so the supercell has left the crystal's magnetic state. So the numbers below are only as calculated, and none counts as a value.", "Its heat of solution on Zn1 is −0.65 eV, counted from fcc Al (space group Fm-3m), so dissolving it gives off heat. That is for the growth of the host that favours the solute most, with a chemical potential, counted from the element at 0 K, of −0.51 eV for Zn, in equilibrium with elemental Ca. The heat would be −0.40 eV on Zn2, 0.05 eV on Ca1 and 0.59 eV on Ca2, in the growth that favours each. At saturation the heat on Zn1 is 0.02 eV, with chemical potentials, counted from the elements at 0 K, of −0.64 eV for Al and −0.49 eV for Zn, in equilibrium with solid Ca₅Zn₂Al from Alexandria. That heat depends on how stable solid Ca₅Zn₂Al really is, for which only a predicted structure was used. With little or no cost even then, it may dissolve far beyond the dilute limit, or form a compound that isn't listed.", "With the Al on Zn1, relaxing moves the nearest atoms: 10 Ca by between 0.13 Å inwards and 0.04 Å outwards. The Al stays on the site, and as nearest neighbours has 10 Ca at 3.30 to 3.75 Å. By the cell's stress and the host's bulk modulus, each atom of Al would swell the crystal by 2.9 Å³, or 10% of a mean atom's volume. The Al has a moment of 0.12 μB, along the host's. It changes the crystal's net moment by −0.27 μB.", "On Zn2 the Al would change the volume by +4.9 Å³, has next to no moment, and has 1 Zn at 2.54 Å. On Ca2 it would change the volume by −29.6 Å³, has next to no moment, and has 5 Zn at 2.91 to 3.22 Å and 4 Ca at 3.37 to 3.66 Å.", "No site between the atoms was calculated. Each cell was relaxed again after the Al had been pushed 0.3 Å off its place, so that no symmetry could hold it. That gained no more than 0.02 eV. A lower form may still have been missed. Zero-point motion and the entropy of vibrations are left out.", "The remaining notes are on the crystal's structure and ground state.", "DFT often gives a metal weak moments that the real one lacks, so this one's may not be real."]}, "run_times": {"this_property": ["Choice of a supercell: 2 s on 16 vCPUs (AMD EPYC).", "r²SCAN single point, 7 runs (spin-polarised): from 9.2 min (16 atoms, 360 k-points) to 24 min (48 atoms, 120 k-points) on 16 vCPUs (AMD EPYC), summing to 1.7 h.", "r²SCAN relaxation in a fixed cell, 12 runs (48 atoms, 15 k-points, spin-polarised): from 3.2 min (3 steps) to 8.7 min (8 steps) on 16 vCPUs (AMD EPYC), summing to 56 min.", "Together these used 42 vCPU-hours.", "Its runs, timed or not, include those on the perfect crystal, but not any shared ones behind its elements' energies and its competing phases."]}}